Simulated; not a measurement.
{"property": "XPS core-level shifts at a defect", "host": "zinc-blende GaAs", "formula": "GaAs", "space_group": "F-43m", "defect": "Ga on a site of As next to Mg on a site of Ga", "symbol": "Ga_As–Mg_Ga(-1)", "charge": -1, "series": ["Core-level shifts of Mg in zinc-blende GaAs", "Core-level shifts of the host's atoms around a guest on a site of Ga next to Ga on a site of As in zinc-blende GaAs"], "method": "Every value is calculated by DFT, and not measured, in the plane-wave PAW program VASP 6.6.1. The cell has 216 sites, on a lattice from r²SCAN in our DFT code, with one mean-value k-point, a cutoff of 410 eV, a finer grid for the density than usual and the PAW files As_GW, Ga_GW and Mg_GW. The Ga that gets a hole has Ga_d_GW instead, whose d shell is in the valence, both with the hole and without, but not in the relaxation or the table of atoms. The start is the lowest state of this charge in an earlier search of many sites, shapes and spins, in r²SCAN and HSE06. Its relaxation is in the meta-GGA r²SCAN, as a closed shell. That state's bonds, charges and core levels are used to choose at most three atoms, within 5.5 Å of the defect. On that structure, r²SCAN, the screened hybrid HSE06 and the GGA PBEsol give each one's binding energy as the difference of two total energies (ΔSCF), without and with a whole core hole. Its electron leaves the cell, the valence electrons relax, and the atoms and the other core electrons are held. The hole has no spin, and there is no spin–orbit coupling. Such an energy holds a constant of the PAW file, so only its shift is given, from a reference in the same supercell. Our own code aligns each cell with the perfect one by its far atoms' core levels, and takes out the potential of a charged defect's images, as Kumagai and Oba's point charges (Phys. Rev. B 89, 195205) in the crystal's calculated static permittivity. Bader charges are from critic2, with the smooth valence density summed in the whole density's basins, so they can differ from all-electron ones. The warm-ups start from neutral atoms' density, which in a charged cell draws a harmless warning from VASP's mixer (BRMIX).", "definitions": "A positive shift is to a higher binding energy. It's that between two peaks of one sample, with one Fermi level, in the limit of few defects. A defect that moves the Fermi level also moves all the peaks together, which isn't counted. A charged defect's own potential is counted, with no screening by free carriers or by a nearby defect of the other sign. The initial-state part is from the Kohn–Sham core level in the ground state, and the screening part is the rest, which is negative where the electrons screen the hole better than at the reference. The final state is the one that an SCF with a closed shell reached, and there are no satellites, widths or intensities. Few atoms lie beside a dilute defect, so a shift doesn't show that its peak could be seen. A small v is a vacancy.", "lab_check": "This method missed its lab check, whose mark was a mean miss of 25%. On 36 shifts of a host's atom with one or two known bonds changed, r²SCAN's mean miss was 0.63 eV, or 56% of the measured shifts' mean size (59% in HSE06 and 52% in PBEsol). Of the 34 that were measured at 0.3 eV or more, it gave 33 the right sign and 1 almost no shift, but it gave the smaller shift of Si–H in silicon the wrong sign. All are lines of O, C, Si, Ge or As, so no metal's line was checked, and none was measured at a lone defect in a bulk crystal. They are of the same bond at a surface, at an interface or in a film, where its strain, screening and charge differ. Our shift was too large in 13 of the 14 where our defect was charged (mostly O–H), and too small in 15 of the 22 where it was neutral. On 6 shifts between two forms of a guest, mostly in heavily doped or implanted samples, r²SCAN's mean miss was 2.55 eV (89%), with every sign right. Most of that miss is from two shifts in SiO₂ between forms of opposite charge, which it made about 2.5 times too large.", "known_error": "In our tests in r²SCAN, a cell about twice as large moved 35 shifts at 16 charged defects by a mean 0.02 eV (1.5% of their mean size) and at most 0.08, and 12 shifts at 6 neutral ones by a mean 0.04 eV (6%) and at most 0.15, at a deep defect in silicon. A cutoff of 600 eV with harder PAW files for the light elements moved 20 shifts by a mean 0.01 eV (0.7%). Like atoms' core levels in the perfect cells differ by up to 0.04 eV, and mostly by under 0.01, so a shift of under 0.1 eV means little. Searching 61 defects again, with three times the random moves, found a lower state at 7 of their 183 stable charges (4%).", "notes": ["With one k-point, atoms that should be alike beside a deep defect in silicon can differ in their places and shifts, and the most shifted of them is the one given. This host's narrow gap probably gives it the same error.", "In our test on one pair of gas molecules, the frozen core of this PAW file for Mg made the Mg 2p shift 13% larger than all-electron ΔSCF's in PySCF.", "This PAW file for As freezes the shallow 3d shell that holds the hole, which can put its shifts off, above all beside O or F. "], "lines": [{"line": "Mg 2p", "atom": "Mg1", "which": "the defect's own Mg", "neighbours_in_r²SCAN": "3 As at 2.52 to 2.53 Å and 1 Ga at 2.93 Å", "Bader_charge_in_r²SCAN_e": 1.5, "against": "the line of Mg_Ga(-1) in the same crystal", "note": "With the hole the far atoms feel only part of the charge that they do of a hole in the perfect crystal (55% in PBEsol). So some charge may have fallen towards that hole, or another final state may lie close by, and this shift is less sure.", "shift_eV": {"r²SCAN": 0.71, "HSE06": 0.81, "PBEsol": 0.61}, "agreement_between_methods": "The three methods agree on the sign. They span 0.20 eV, or 28% of their mean size.", "parts_in_r²SCAN_eV": {"initial_state": 0.81, "screening": -0.1}, "alignment_and_images_included_in_r²SCAN_eV": 0.0, "reference_sites_in_r²SCAN": [{"neighbours": "4 As at 2.54 Å", "Bader_charge_e": 1.53}]}, {"line": "Ga 2p", "atom": "Ga2", "which": "part of the defect itself, on no site of Ga's own or sharing one", "neighbours_in_r²SCAN": "3 Ga at 2.38 Å and 1 Mg at 2.93 Å", "Bader_charge_in_r²SCAN_e": -0.12, "against": "the line of Ga in the perfect crystal", "note": "With the hole the far atoms feel only part of the charge that they do of a hole in the perfect crystal (59% in r²SCAN, 74% in HSE06 and 53% in PBEsol). So some charge may have fallen towards that hole, or another final state may lie close by, and this shift is less sure.", "shift_eV": {"r²SCAN": -1.03, "HSE06": -0.94, "PBEsol": -0.97}, "agreement_between_methods": "The three methods agree on the sign. They span 0.09 eV, or 9% of their mean size.", "parts_in_r²SCAN_eV": {"initial_state": -0.64, "screening": -0.39}, "alignment_and_images_included_in_r²SCAN_eV": -0.18, "reference_sites_in_r²SCAN": [{"neighbours": "4 As at 2.45 Å", "Bader_charge_e": 0.67}]}, {"line": "As 3d", "atom": "As6", "which": "the As whose bonds the defect changes most, or one of several such, which is on or near a site of its own, 2.5 Å from the nearest part of the defect", "neighbours_in_r²SCAN": "3 Ga at 2.43 to 2.44 Å and 1 Mg at 2.52 Å", "Bader_charge_in_r²SCAN_e": -0.97, "against": "the line of As in the perfect crystal", "shift_eV": {"r²SCAN": -0.56, "HSE06": -0.55, "PBEsol": -0.52}, "agreement_between_methods": "The three methods agree on the sign. They span 0.04 eV, or 7% of their mean size.", "parts_in_r²SCAN_eV": {"initial_state": -0.61, "screening": 0.05}, "alignment_and_images_included_in_r²SCAN_eV": -0.17, "reference_sites_in_r²SCAN": [{"neighbours": "4 Ga at 2.45 Å", "Bader_charge_e": -0.67}]}], "structure_in_r²SCAN": {"shape": "One Mg lies on a 4-fold site of Ga, with 3 As at 2.52 to 2.53 Å and 1 Ga at 2.93 Å. One Ga lies 0.42 Å from a 4-fold site of As, with 3 Ga at 2.38 Å and 1 Mg at 2.93 Å. Those two atoms are 2.93 Å apart.", "largest_force_eV_per_Å": 0.03, "triplet_above_the_closed_shell_at_this_structure_and_k_point_eV": 0.81, "references": {"Mg_Ga(-1)": "One Mg lies on a 4-fold site of Ga, with 4 As at 2.54 Å."}, "primitive_cell_Å": ["2.8340 -2.8341 0.0000", "-2.8340 0.0000 -2.8340", "2.8340 2.8341 0.0000"], "supercell_matrix": [[3, 6, 3], [3, 0, 3], [3, 0, -3]], "nearest_image_Å": 17}, "run_times": ["r²SCAN relaxation in VASP, with core levels and a triplet's single point, 2 runs (216 atoms): 951 to 1,041 s each on 16 vCPUs (AMD EPYC).", "r²SCAN relaxation of the perfect cell in VASP, with core levels (216 atoms): 655 s on 16 vCPUs (AMD EPYC).", "r²SCAN single point in VASP, and its Bader charges in critic2, 3 runs (216 atoms): 976 to 1,036 s each on 16 vCPUs (AMD EPYC, Intel Xeon).", "r²SCAN single points without a core hole and with each, in VASP, from a semilocal warm-up, 5 runs (216 atoms): 730 to 1,416 s each on 16 vCPUs (AMD EPYC, Intel Xeon).", "HSE06 single point without a core hole, in VASP, from a semilocal warm-up, 5 runs (216 atoms): 1,467 to 3,522 s each on 16 vCPUs (AMD EPYC).", "HSE06 single point with a core hole, in VASP, from a semilocal warm-up, 6 runs (216 atoms): 1,519 to 2,286 s each on 16 vCPUs (AMD EPYC, Intel Xeon).", "PBEsol single points without a core hole and with each, in VASP, from a semilocal warm-up, 5 runs (216 atoms): 309 to 680 s each on 16 vCPUs (AMD EPYC).", "PBEsol single point without a core hole, in VASP, from a semilocal warm-up (216 atoms): 140 s on 16 vCPUs (Intel Xeon)."]}